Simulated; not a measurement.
{"formula": "Ba3Sc2H2O5", "space_group": "I4/mmm", "property": "relaxed structure and formation energy", "method": {"name": "r²SCAN", "program": "dft", "known_error": "On oxides and halides in our tests, it missed measured formation enthalpies by 0.07 eV per atom and volumes by 1% on average. Its competing phases and elements may have used any of our builds. Put on one zero, their energies agreed within 0.13 meV per atom in nine of ten, but about one magnetic run in fifty ended in another state."}, "notes": ["A learned potential took the relaxation's first steps, and DFT finished it. No distortion of lower symmetry was looked for, except any that an order of spins or orbitals brings, so the crystal may be unstable against one.", "The hull is built from a list of measured and predicted phases of these elements, in the same method. Most of those were relaxed by a learned potential and then loosely by DFT, which in a few left the potential's cell as it was.", "In our tests the cohesive energies of 22 transition metals missed by 0.4 eV per atom on average, and a compound carries its elements' errors in proportion.", "A label such as Ba1 counts that element's sites, in the structure's order.", "The formation energy is relative to bcc Ba, hcp Sc (ferromagnetic in r²SCAN, unlike the real metal; the moments lower that metal by about 40 meV per Sc atom), O₂ molecules and H₂ molecules.", "Our list of phases has no other structure of this formula, so none was compared.", "The gap in r²SCAN is typically 20 to 30% too narrow, by our tests."], "values": {"formation_energy_eV_per_atom": -2.793, "energy_above_hull_meV_per_atom": 0, "cohesive_energy_eV_per_atom": 5.55, "band_gap_eV": 4.15, "gap_is_direct": false, "least_direct_gap_eV": 4.2, "density_g_per_cm3": 4.97, "volume_Å3_per_atom": 16.26, "magnetic_order": "none", "dimensions_of_bonding": 3, "is_polar": false, "nearest_neighbours_Å": {"Sc–O": 2.0, "Sc–H": 2.46, "Ba–O": 2.65}, "neighbours": {"Ba1": "12 O (4 at 2.94 and 8 at 3.06 Å) [BaO₁₂ cuboctahedron]", "Ba2": "4 O at 2.65 Å and 5 H (1 at 2.92 and 4 at 3.00 Å)", "Sc": "5 O (1 at 2.00 and 4 at 2.10 Å) and 1 H at 2.46 Å [ScO₅ square pyramid]", "O1": "2 Sc at 2.00 Å (180° apart) and 4 Ba at 2.94 Å", "O2": "2 Sc at 2.10 Å (166° apart) and 4 Ba (2 at 2.65 and 2 at 3.06 Å)", "H": "1 Sc at 2.46 Å and 5 Ba (1 at 2.92 and 4 at 3.00 Å)"}, "shortest_distances_of_other_pairs_Å": {"Ba–Sc": 3.5, "Ba–Ba": 3.89, "Sc–Sc": 4.0}, "lowest_mixture_of_other_formulas": [{"formula": "Ba2ScHO3", "space_group": "P4/nmm", "share_of_atoms": 0.583, "formation_energy_eV_per_atom": -2.808, "structure_is_by_analogy": true}, {"formula": "BaScHO2", "space_group": "P3_221", "share_of_atoms": 0.417, "formation_energy_eV_per_atom": -2.741, "structure_is_from": "OQMD"}], "energy_above_that_mixture_meV_per_atom": -13}, "structure": {"cell": {"a": 4.161, "c": 22.528}, "sites": [["Ba", "2a", 0, 0, 0], ["Ba", "4e", 0, 0, 0.1728], ["Sc", "4e", 0, 0, 0.4113], ["O", "2b", 0, 0, 0.5], ["O", "8g", 0, 0.5, 0.0997], ["H", "4e", 0, 0, 0.3022]], "relaxed_in": "r²SCAN", "before_relaxation": {"source": "a calculated one, made by putting other elements into a structure from the Materials Project or the Crystallography Open Database and relaxing it with the learned potential PET-OMat", "space_group": "I4/mmm", "cell": {"a": 4.2, "c": 22.652}, "sites": [["Ba", "2a", 0, 0, 0], ["Ba", "4e", 0, 0, 0.1738], ["Sc", "4e", 0, 0, 0.411], ["O", "2b", 0, 0, 0.5], ["O", "8g", 0, 0.5, 0.1003], ["H", "4e", 0, 0, 0.3014]]}}, "notes_on_the_results": {"notes": ["Through its 12 O, Ba1 shares faces with 6 Ba and 8 Sc, and corners with 12 Ba. Through its 4 O and 5 H, Ba2 shares faces with 5 Ba and 4 Sc, edges with 4 Ba, and corners with 8 Ba and 1 Sc. Through its 5 O and 1 H, Sc shares faces with 8 Ba, and corners with 1 Ba and 5 Sc (Sc–O–Sc 166 to 180°).", "The relaxed crystal is itself among the listed phases, one built by analogy with a form of Ba₃Sc₂O₅F₂.", "No moments survive from a start with parallel spins.", "The band gap is indirect, from the zone-boundary point k = (0.5, 0.5, 0.5) to a point near k = (0.35, 0.35, 0.17). The least direct gap lies at the zone-boundary point k = (0.5, 0.5, 0). Here k is in the reciprocal axes of the conventional cell."]}, "run_times": {"relaxation_and_ground_state": ["r²SCAN single point, 2 runs (12 atoms): 5 s (49 k-points, spin-polarised) and 6 s (243 k-points) on 4 vCPUs (AMD EPYC).", "r²SCAN relaxation (12 atoms, 49 k-points, 6 steps): 6 s on 4 vCPUs (AMD EPYC).", "r²SCAN single point with band energies, 2 runs (12 atoms, 49 k-points): 9 s (bands at 28 k-points) and 13 s (bands at 48 k-points) on 4 vCPUs.", "Together these used 2.6 vCPU-minutes."]}}